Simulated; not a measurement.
{"formula": "ScTa2Fe9", "space_group": "R-3m", "property": "electric field gradients and quadrupole couplings", "method": {"name": "r²SCAN", "program": "dft", "known_error": "In our tests on 74 crystals, none a known magnet or with a U, 83 quadrupole couplings lay typically 10% from the measured ones, but small ones can be far off, and in four salts with nearly degenerate d orbitals Fe's Mössbauer splittings were mostly 1.6 to 3 times too large."}, "notes": ["The gradients are for atoms at rest. Vzz is the tensor's principal value of largest size. A coupling is the size of eQVzz/h, for the isotope's tabulated quadrupole moment Q (Stone, IAEA, INDC(NDS)-0833, 2021). A site's number counts its element's sites in the structure's order.", "Spin–orbit coupling is left out, which can move the gradients at and beside Ta. In our tests it moved some heavy elements' by next to nothing, and Bi's in Bi₂Se₃ by over half.", "At Ta, Fe1, Fe2 and Fe3, a coarser mesh of k-points may change the gradient by up to a quarter, or by 0.04 × 10²¹ V/m² where it is small.", "The gradients are those of the magnetic state, whose order, uneven filling of the orbitals or slight distortion can give a site a gradient or an asymmetry that the structure's symmetry forbids. Where it makes a site's atoms differ, the largest is given. An NQR line leaves out the hyperfine field of that order, which would split it.", "The remaining notes are on the crystal's structure and ground state.", "r²SCAN puts the magnetic metals Cr, Fe and Co too low in energy beside many of their compounds, so one that has been made can seem unstable, most of all where that element is among its competing phases.", "r²SCAN can give a metal moments that are too large, or that the real one lacks, and can choose the wrong order."], "structure": {"cell": {"a": 4.872, "c": 23.591}, "sites": [["Sc", "3a", 0, 0, 0], ["Ta", "6c", 0, 0, 0.1434], ["Fe", "3b", 0, 0, 0.5], ["Fe", "6c", 0, 0, 0.3333], ["Fe", "18h", 0.1652, 0.8348, 0.248]], "relaxed_in": "r²SCAN", "starting_structure": "a calculated one from the Alexandria database"}, "values": {"sites": {"Sc": {"Vzz_1e21_V_per_m2": 2.6, "asymmetry": 0.0, "Vzz_axis": "along c", "isotope": "45Sc", "quadrupole_coupling_size_MHz": 13.9, "highest_NQR_line_MHz": 2.97}, "Ta": {"Vzz_1e21_V_per_m2": 6.74, "asymmetry": 0.0, "isotope": "181Ta", "quadrupole_coupling_size_MHz": 517, "highest_NQR_line_MHz": 111}, "Fe1": {"Vzz_1e21_V_per_m2": -5.82, "asymmetry": 0.0}, "Fe2": {"Vzz_1e21_V_per_m2": -5.72, "asymmetry": 0.0}, "Fe3": {"Vzz_1e21_V_per_m2": -5.17, "asymmetry": 0.72}}}, "ground_state": {"method": "r²SCAN", "program": "dft", "energy_above_hull_meV_per_atom": 29, "magnetic_order": "ferrimagnetic"}, "run_times": {"this_property": ["r²SCAN single point with electric field gradients, 2 runs (12 atoms, spin-polarised): 25 s (500 k-points) and 56 s (1,323 k-points) on 16 vCPUs (AMD EPYC)."]}}